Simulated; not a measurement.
{"formula": "Ag2HgSiSe4", "space_group": "I-42m", "property": "vacancy", "of": {"defect": "Si vacancy", "ends_as": "another defect, in which one Se atom has moved into the empty site", "charge": 0}, "method": {"name": "r²SCAN+rVV10 supercell, relaxed in a fixed cell", "program": "dft", "known_error": "In 25 pure metals the vacancy's energy was 0.3 eV from the measured one on average and up to 1.1 eV off, and five vacancies other than O's in compounds with a gap were 0.2 to 1.1 eV too low; no alloy or metallic compound was checked, and of magnetic compounds only two oxides, whose O vacancies were 0.3 and 0.9 eV too high."}, "notes": ["It is in a supercell of 64 atoms that repeats every 11.6 Å.", "In the compound the chemical potential of Si is at most its element's, and wherever it is lower, the vacancy costs less by as much.", "Only the neutral defect was calculated, though in a crystal with a gap a charged one may cost less.", "The values leave out spin–orbit coupling.", "The remaining notes are on the crystal's structure and ground state.", "r²SCAN+rVV10 puts Cu's and Ag's filled d levels too high, so such a compound's gap is typically 0.6 to 1.1 eV too narrow, and can close."], "caution": "Some of these results are doubtful; see the notes after them.", "values": {"formation_energy_with_its_atom_put_in_its_element_eV": 3.14, "element_as": "Si (space group Fd-3m)", "change_of_net_moment_muB": 0.0}, "structure": {"cell": {"a": 5.823, "c": 11.99}, "sites": [["Ag", "4d", 0, 0.5, 0.25], ["Hg", "2a", 0, 0, 0], ["Si", "2b", 0, 0, 0.5], ["Se", "8i", 0.2201, 0.2201, 0.3835]], "relaxed_in": "r²SCAN+rVV10", "starting_structure": "a calculated one, made by putting other elements into a structure from the Materials Project or the Crystallography Open Database and relaxing it with the learned potential PET-OMat"}, "ground_state": {"method": "r²SCAN+rVV10", "program": "dft", "energy_above_hull_meV_per_atom": 29, "magnetic_order": "none"}, "notes_on_the_results": {"notes": ["With no atom moved, it would take 4.66 eV in a run without spin, and perhaps far less with spin.", "Relaxing moves the nearest atoms: 4 Se by between 2.27 Å inwards and 0.16 Å outwards. One Se atom has left its own site and ends in the empty one. The distances that shorten by 0.4 Å or more, to under 3.6 Å, are 2 Ag–Hg from 4.18 to 2.75 Å, 1 Ag–Ag from 4.12 to 2.90 Å, 2 Se–Se from 3.79 to 2.44 Å and 1 Se–Se from 3.62 to 2.44 Å. Further out, 2 Ag and 1 Hg move by 0.7 to 1.0 Å.", "The crystal's gap in r²SCAN+rVV10 is 0.31 eV, and the vacancy leaves no level deep in it, and no free electrons or holes.", "A learned potential (PET-OMat) gave DFT its first guess. It also pushed the atoms around this vacancy to look for other minima, and the lowest that it reached in that way led DFT to a higher form. Five further starting structures for DFT had a new bond or two between the vacancy's anions, or one anion moved into the empty site. One of the second kind gave the lowest form. Also relaxed: the same site from a starting structure with bonded anions, 0.34 eV higher (its largest move is Ag's 0.60 Å, its shortest new contact is Se–Se at 2.43 Å and its highest filled level lies about 0.5 eV above the valence band); the same site from a pushed guess, 0.42 eV higher (its largest move is Hg's 1.00 Å and its shortest new contact is Se–Se at 2.43 Å); the same site from its first guess, 0.52 eV higher (its largest move is Ag's 0.49 Å and its shortest new contact is Se–Se at 3.22 Å); the same site from a starting structure with bonded anions, 0.65 eV higher."]}, "run_times": {"this_property": ["The learned potential PET-OMat, relaxations of a supercell with a vacancy (63 atoms, 1 defect position): 48 s on 16 vCPUs (AMD EPYC).", "r²SCAN+rVV10 relaxation in a fixed cell, 14 runs (9 k-points): from 56 s (63 atoms, 8 steps) to 9.1 min (63 atoms, 17 steps) on 16 vCPUs, summing to 43 min.", "r²SCAN+rVV10 single point, 26 runs: from 35 s (63 atoms, 9 k-points) to 4.2 min (63 atoms, 9 k-points, spin-polarised) on 16 vCPUs, summing to 48 min.", "r²SCAN+rVV10 single point (8 atoms, 72 k-points): 7 s on 4 vCPUs (Intel Xeon 6975P-C).", "Together these used 24 vCPU-hours.", "Its runs, timed or not, include those on the perfect crystal, but not any shared ones behind its element's energy."]}}